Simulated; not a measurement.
{"formula": "CuSbF6", "space_group": "P-31c", "property": "optical response and colour of a metal", "method": {"name": "r²SCAN", "program": "dft", "known_error": "In our tests on 21 metals, its reflectance near 633 nm missed the measured one by 4 percentage points in the median, but by 19 to 28 in copper, TiN and AuAl₂, and in an earlier test by 38 in VN."}, "notes": ["The spectrum is that of independent particles, without local fields or spin–orbit coupling. The free electrons' damping isn't calculated, but taken as 0.1 eV. The transitions between bands are smeared by 0.1 eV, and their lifetimes, which would smooth peaks and dips, are left out.", "A reflectance is a flat surface's at normal incidence, and the colour is that of its mirror reflection in daylight. They and ε are means over polarisations. The film is free-standing and has that mean ε, and the sunlight is AM1.5G. The sphere is far smaller than the wavelength, and a value for a range is a mean over photon energy. The dip is the lowest clear local minimum from 390 to 750 nm, and its place is only rough.", "Correlation, which makes the electrons of a narrow d band heavier, is left out, so the real plasma energies are probably lower.", "The remaining notes are on the crystal's structure and ground state.", "r²SCAN puts Cu's and Ag's filled d levels too high, so such a compound's gap is typically 1 to 2 eV too narrow, and can close."], "caution": "Some of these results are doubtful; see the notes after them.", "values": {"unscreened_plasma_energy_of_free_electrons_eV": null, "polarisation_of_plasmon_and_onset": "none, as they are those of the mean ε", "lowest_plasmon_eV": null, "interband_onset_eV": null, "reflectance_percent": {"450 nm": 0, "550 nm": 25, "633 nm": 47, "650 nm": 42}, "permittivity_at_633_nm": {"ε1": -1.6, "ε2": 1.8}, "dip_in_reflectance": {"wavelength_nm": 460, "reflectance_percent": 0}, "interband_ε2": {"0.5 eV": 4.5, "0.75 eV": 4.1, "1 eV": 4.7, "1.25 eV": 8.9, "1.5 eV": 5.5, "2 eV": 1.4, "3 eV": 0.0, "5 eV": 0.49}, "plasmonic_quality_−ε1/ε2_at_633_nm": 0.87, "colour_CIELAB": {"L*": 62, "a*": 25, "b*": 97, "C*": 100}, "sunlight_absorbed_by_an_opaque_piece_percent": 73, "daylight_through_a_10_nm_film_percent": 95, "width_of_hyperbolic_range_eV": 0.0, "absorption_of_a_small_sphere_in_water_um2_per_um3": {"400 to 700 nm": 12, "700 to 1350 nm": 16}, "mean_interband_ε2_from_800_to_2500_nm": 5.6}, "structure": {"cell": {"a": 5.157, "c": 9.758}, "sites": [["Cu", "2c", "1/3", "2/3", 0.25], ["Sb", "2b", 0, 0, 0], ["F", "12i", 0.0345, 0.3204, 0.1158]], "relaxed_in": "r²SCAN", "starting_structure": "a calculated one from the Alexandria database"}, "ground_state": {"method": "r²SCAN", "program": "dft", "energy_above_hull_meV_per_atom": 62, "magnetic_order": "none"}, "notes_on_the_results": {"notes": ["In this method it is a semimetal, whose few free carriers depend on how the Fermi level is smeared. Their plasma energy comes out about 0.5 eV, which is too rough to count as a value, and the plasmon gets none either.", "Up to 8 eV, the mean ε₂ of the transitions between bands has local peaks of 9.3 at 1.3 eV, 0.65 at 5.5 eV and 1.6 at 6.8 eV. It is already over 1 at 0.3 eV, the lowest energy that is looked at, so no onset is given. But it falls under 1 higher up. Counting only energies below 5 eV, it stays there longest from 2.04 eV, and that stretch ends at 6.40 eV.", "At 633 nm, by axis, ε is −1.5 + 2.1i across c and −1.9 + 1.3i along c. Depending on the polarisation, it reflects 41% across c and 58% along c, a contrast of 17 points.", "Between 0.5 and 5 eV, a small sphere of it in water absorbs with its most prominent peak at 1.95 eV, where its cross-section for each volume is 54 μm² per μm³ and ε is −1.9 + 1.3i for the polarisation that absorbs most. The sphere's plasmon needs ε₁ near −3.5 and a small ε₂.", "From 1.32 eV to 1.64 eV, ε₁ is negative for one polarisation and positive for another, and that is the widest of several such stretches. But to count as hyperbolic it has to be larger in size than ε₂ in both, and no such range is 0.05 eV wide. Within that stretch it comes nearest at 1.37 eV, where ε is 1.5 + 6.5i across c and −2.9 + 13i along c.", "The remaining notes are on the crystal's structure and ground state.", "Spin–orbit coupling takes the ground state's density of states at the Fermi level from 0.12 to 0.00 per eV per atom."]}, "run_times": {"this_property": ["r²SCAN single point with independent-particle optics (16 atoms, 324 k-points, 147 bands, k·p interpolation between the k-points): 2.1 min on 4 vCPUs (AMD EPYC)."]}}